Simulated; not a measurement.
{"formula": "Y2GaS", "space_group": "Cmcm", "property": "orbital make-up of the electronic states", "method": {"name": "r²SCAN, with Löwdin's projections of the states", "program": "our DFT code", "known_error": "In our tests on 61 crystals, our DFT code and VASP agreed within 0.05 eV on a centre and 1 point on a share nine times in ten, but another choice of orbitals often changes a share by 10 to 60% of itself, and typically moves a centre by 0.1 eV, or by 0.3 for an early metal's d and 0.7 for a metal's p."}, "notes": ["Our DFT code projects the states on free atoms' orbitals, made orthogonal by Löwdin's method, and our own script averages over energy, so counts and shares are approximate.", "A shell's centre is the mean energy of the middle 80% of its filled states, over all its element's atoms, and its marks are the means around their 10% and 90% points. Its count includes its share of the bonds, so a formally empty shell has one too.", "Energies are from the Fermi level, and states are counted down to −17 eV. A shell may have gaps between its marks, so its centre is a mean and needn't be a level. Weight in a distant band can pull a mark far out, and the centre too.", "Densities of states are of both spins, and are converged to about 5%, except beside narrow peaks and in dips. Those at the Fermi level are averaged over about 0.1 eV, so beside a steep edge they take in its tail.", "The rest of the states lies in shells that aren't named, such as most elements' outer s, or in no orbital, as between the atoms. Most metals' empty p shells aren't projected on, so their neighbours' counts and shares take in part of that weight.", "The d shell of Y is wide enough to take in part of the neighbours' states, so its weight in the filled states and at the Fermi level can be too high."], "structure": {"cell": {"a": 4.127, "b": 21.876, "c": 3.984}, "sites": [["Y", "4c", 0, 0.0685, 0.25], ["Y", "4c", 0, 0.3174, 0.25], ["Ga", "4c", 0, 0.4614, 0.25], ["S", "4c", 0, 0.1925, 0.25]], "relaxed_in": "r²SCAN", "starting_structure": "a calculated one from the Alexandria database"}, "values": {"filled_shells": {"Y 4d": {"electrons_per_atom": 2.1, "centre_eV": -2.65, "lower_mark_eV": null, "upper_mark_eV": -0.3}, "Ga 4s": {"electrons_per_atom": 1.1, "centre_eV": -6.28, "lower_mark_eV": -8.3, "upper_mark_eV": -3.5}, "Ga 4p": {"electrons_per_atom": 2.4, "centre_eV": -1.91, "lower_mark_eV": -5.7, "upper_mark_eV": -0.5}, "S 3p": {"electrons_per_atom": 4.7, "centre_eV": -5.14, "lower_mark_eV": -6.1, "upper_mark_eV": -4.3}}, "states_at_the_fermi_level_per_eV_per_atom": 0.39, "mean_states_per_eV_per_atom_in_ranges_from_the_fermi_level": {"−1.5 to 0 eV": 0.56, "−0.3 to 0 eV": 0.45, "0 to 0.3 eV": 0.31, "0 to 1.5 eV": 0.5}, "shares_at_the_fermi_level_percent": {"Y 4d": 74, "Ga 4p": 17, "S 3p": 3, "Ga 4s": 1, "the rest": 5}, "states_at_the_fermi_level_per_eV_per_atom_of_its_element": {"Y 4d": 0.57, "Ga 4s": 0.012, "Ga 4p": 0.26, "S 3p": 0.044}}, "ground_state": {"method": "r²SCAN", "program": "our DFT code", "energy_above_hull_meV_per_atom": 4, "magnetic_order": "none"}, "notes_on_the_results": {"notes": ["Part of Y 4d lies far down, among the s bands, which pull its lower mark down to −8.2 eV, so that isn't given as a value.", "Within 1.5 eV of the Fermi level the density of states, per eV and atom and averaged over about 0.1 eV, is highest (0.70) at −1.35 eV. It stays above half of that from −1.88 to +0.08 eV, which reaches beyond those 1.5 eV. Within 1.5 eV of the Fermi level it is lowest (0.29) at +0.20 eV."]}, "run_times": {"this_property": ["Our DFT code, r²SCAN single point with density of states (8 atoms, 9×9×9 k-mesh, 4,352-point k-mesh for the density of states): 52 s on 16 vCPUs (AMD EPYC)."]}}